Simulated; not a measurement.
{"case": "Ge in place of Si at the interface of GaP on Si(001)", "method": "The results below are calculated by density functional theory, and not measured. Each follows the name of its functional. The learned potential PET-MAD relaxed 135 starting structures. From its lowest, r²SCAN in our DFT code (PAW, 500 eV, Gaussian smearing of 0.1 eV) relaxed 5 to 0.02 eV/Å on a shifted 3×3 k-mesh, and gave the listed sites' values on 6×6. The cell keeps the clean superlattice's size. HSE06, also in our DFT code, ran on the whole cell at r²SCAN's structures. Its value is its difference from r²SCAN on 3×3, added to r²SCAN's. Taking that on 2×2 instead moves the energies and shifts that are given by up to 0.01 eV. Band edges are the bulk crystal's in the same functional, placed in the cell by the potential at its atoms. For the lower density, only each region's lowest site, and any undistorted rival of a distorted one, were relaxed again by r²SCAN in a wider cell, with spin where they had it and values on 3×3. The meshes leave a change of under about 0.03 eV between the densities unresolved. A site has spin only where a moment is given. Nothing has spin–orbit coupling.", "check_against_measurements": "Eight partition energies, of B, P and As between Si or Ge and SiGe and of Be and Zn at junctions on GaAs and InP, were compared with values worked out from measured concentrations, after scaling to the measured alloy where that differed. r²SCAN had the preferred side right in all eight and missed them by 0.05 eV (root mean square), and HSE06 by 0.07 eV, against 0.12 eV for guessing no preference. Arsenic was tested only against Ge, and the values on Si are means over two ordered alloys, of which that with 25% Ge gave P no preference. No measurement tested the segregation energies to the interface itself, the shifts, the offsets, any interstitial, any other dopant or host, or any other sort of junction.", "numerical_checks": "In 13 cases at such junctions, r²SCAN single points in VASP came within 0.02 eV of our DFT code's for one segregation energy each and any shift, and a finer k-mesh moved those by up to 0.02 eV. A longer search found no lower site for that energy. In eight more, with Li, Na, Cu, Br, Tl, Pb, Sc and Cd, r²SCAN in VASP came within 0.03 eV.", "limits": "This is one ordered interface at 0 K, with one dopant atom in each cell. It has no steps, dislocations, vacancies, clusters or second phases, which can dominate a real sample, and nothing tests whether so much of the dopant would dissolve.", "interface": "Calculated figures here are r²SCAN's, unless another method is named. The cell is a coherent (001) superlattice of 27 Å of Si and 27 Å of GaP, in the diamond and zinc-blende structures, at r²SCAN's lattice constant of Si (a = 5.444 Å). The GaP is compressed by 0.1% in the plane. Each interface has one plane of Si and Ga in a chequered pattern, between a plane of Si and one of P, which keeps it neutral. The atoms and the period were relaxed in r²SCAN from the ideal lattice's sites. No other arrangement was tried, and there are no dislocations.", "definitions": "The segregation energy is that of the cell with Ge on the lowest site found at the interface, less that with it on the lowest found in one side's interior, both in place of Si. It is negative where the dopant prefers the interface, which reaches from about 3.4 Å under the boundary to 3.4 Å over it. The boundary is the height at which Si, below, meets GaP. The energies in sites count from that lowest site at the interface. Every cell is neutral and has one dopant, so in an interior too the dopants form a sheet. Its carriers can pass to the other side, 1 to 2 nm away, so that reference isn't a bulk crystal's at a set Fermi level. The shift is the rise that the dopant gives to the bands of GaP against those of Si, from the electrostatic potential at each side's deep atoms, followed along its slope to the boundary. Only one of the cell's two interfaces is doped. An offset is the edge of GaP less that of Si. Ge was also tried as an interstitial, with DFT only where the potential put that near the lowest. Sites that replace different atoms are compared at the chemical potentials that the crystals Si and GaP set. It wasn't tried in place of Ga or P, where it may lie lower.", "dopant_density_in_1e14_per_cm2": 1.69, "segregation_energy_eV": {"from the interior of Si": {"r2SCAN": -0.04, "HSE06": -0.03}}, "band_offset_shift_eV": {"r2SCAN": -0.01, "HSE06": -0.01}, "lowest_site_at_the_interface": {"relaxed_in": "r2SCAN", "place": "the second atomic layer of Si", "sort": "in place of Si", "height_over_the_boundary_A": -1.3, "neighbours": "3 Si at 2.37 to 2.39 Å and 1 Ga at 2.39 Å", "replaces_atom": 73}, "band_offsets_eV": {"r2SCAN": {"clean": {"valence": -0.71, "conduction": 0.36}, "doped": {"valence": -0.72, "conduction": 0.35}}, "HSE06": {"clean": {"valence": -0.76, "conduction": 0.32}, "doped": {"valence": -0.77, "conduction": 0.31}}}, "at_a_lower_density_in_r2SCAN": {"dopant_density_in_1e14_per_cm2": 0.84, "segregation_energy_eV": {"from the interior of Si": -0.03}, "band_offset_shift_eV": -0.01, "neighbours_at_the_interface": "3 Si at 2.37 to 2.39 Å and 1 Ga at 2.39 Å"}, "sites": [{"relaxed_in": "r2SCAN", "place": "the interior of Si", "sort": "in place of Si", "height_over_the_boundary_A": -15.0, "neighbours": "4 Si at 2.39 Å", "replaces_atom": 33, "counts_as_the_interface": false, "energy_eV": {"r2SCAN": 0.04, "HSE06": 0.03}}, {"relaxed_in": "r2SCAN", "place": "the seventh atomic layer of Si", "sort": "in place of Si", "height_over_the_boundary_A": -8.1, "neighbours": "4 Si at 2.39 Å", "replaces_atom": 53, "counts_as_the_interface": false, "energy_eV": {"r2SCAN": 0.04}}, {"relaxed_in": "r2SCAN", "place": "the third atomic layer of Si", "sort": "in place of Si", "height_over_the_boundary_A": -2.7, "neighbours": "4 Si at 2.39 Å", "replaces_atom": 69, "counts_as_the_interface": true, "energy_eV": {"r2SCAN": 0.04, "HSE06": 0.04}, "band_offset_shift_eV": {"r2SCAN": 0.01, "HSE06": 0.01}}, {"relaxed_in": "r2SCAN", "place": "the second atomic layer of Si", "sort": "in place of Si", "height_over_the_boundary_A": -1.3, "neighbours": "3 Si at 2.37 to 2.39 Å and 1 Ga at 2.39 Å", "replaces_atom": 73, "counts_as_the_interface": true, "energy_eV": {"r2SCAN": 0.0, "HSE06": 0.0}, "band_offset_shift_eV": {"r2SCAN": -0.01, "HSE06": -0.01}}, {"relaxed_in": "r2SCAN", "place": "the first atomic layer of Si", "sort": "in place of Si", "height_over_the_boundary_A": 0.0, "neighbours": "2 Si at 2.37 Å and 2 P at 2.37 Å", "replaces_atom": 79, "counts_as_the_interface": true, "energy_eV": {"r2SCAN": 0.19}, "band_offset_shift_eV": {"r2SCAN": 0.04}}], "change_in_an_electrons_potential_energy": {"about": "In r²SCAN, with the dopant on that lowest site: the median over the other atoms in slices of 4 Å, against the deep atoms of Si.", "height_over_the_boundary_A": [-25, -22, -18, -14, -10, -5, -2, 2, 5, 10, 14, 18, 22, 26], "eV": [0.0, 0.0, 0.0, 0.0, 0.0, 0.0, -0.01, -0.01, -0.01, -0.01, -0.01, -0.01, 0.0, 0.0]}, "structures": {"about": "Cartesian positions in Å, both relaxed in r²SCAN. The doped one has the lowest site at the interface, and began from PET-MAD's relaxed structure. Atoms count from 1.", "cell": [[7.6995, 0.0, 0.0], [0.0, 7.6995, 0.0], [0.0, 0.0, 54.4692]], "boundary_z": 26.53, "clean": ["Si 1.954 0.000 0.697", "Si 5.804 3.850 0.697", "Si 5.744 0.000 0.697", "Si 1.895 3.850 0.697", "Si 1.924 1.925 2.053", "Si 5.774 5.775 2.053", "Si 1.924 5.775 2.053", "Si 5.774 1.925 2.053", "Si 3.849 1.946 3.414", "Si -0.001 5.796 3.414", "Si 3.849 5.754 3.414", "Si -0.001 1.904 3.415", "Si -0.001 0.000 4.793", "Si 3.849 3.850 4.792", "Si 3.849 0.000 4.757", "Si -0.001 3.850 4.757", "Si 1.932 0.000 6.136", "Si 5.782 3.850 6.136", "Si 5.766 0.000 6.136", "Si 1.917 3.850 6.136", "Si 1.924 1.925 7.497", "Si 5.774 5.775 7.497", "Si 1.924 5.775 7.497", "Si 5.774 1.925 7.497", "Si 3.849 1.928 8.858", "Si -0.001 5.778 8.858", "Si 3.849 5.772 8.858", "Si -0.001 1.922 8.857", "Si -0.001 0.000 10.221", "Si 3.849 3.850 10.221", "Si 3.849 0.000 10.216", "Si -0.001 3.850 10.216", "Si 1.925 0.000 11.580", "Si 5.775 3.850 11.580", "Si 5.773 0.000 11.580", "Si 1.923 3.850 11.580", "Si 1.924 1.925 12.941", "Si 5.774 5.775 12.941", "Si 1.924 5.775 12.941", "Si 5.774 1.925 12.941", "Si 3.849 1.924 14.302", "Si -0.001 5.774 14.302", "Si 3.849 5.775 14.302", "Si -0.001 1.926 14.302", "Si -0.001 0.000 15.661", "Si 3.849 3.850 15.661", "Si 3.848 0.000 15.665", "Si -0.001 3.850 15.665", "Si 1.921 0.000 17.024", "Si 5.771 3.850 17.024", "Si 5.776 0.000 17.024", "Si 1.927 3.850 17.024", "Si 1.924 1.925 18.385", "Si 5.774 5.775 18.385", "Si 1.924 5.775 18.385", "Si 5.773 1.925 18.385", "Si 3.849 1.917 19.746", "Si -0.001 5.767 19.746", "Si 3.849 5.783 19.746", "Si -0.001 1.933 19.746", "Si -0.001 0.000 21.089", "Si 3.849 3.850 21.089", "Si 3.849 0.000 21.125", "Si -0.001 3.850 21.125", "Si 1.903 0.000 22.467", "Si 5.753 3.850 22.467", "Si 5.795 0.000 22.467", "Si 1.945 3.850 22.467", "Si 1.924 1.925 23.829", "Si 5.774 5.774 23.829", "Si 1.924 5.775 23.829", "Si 5.774 1.925 23.829", "Si 3.849 1.894 25.184", "Si 0.000 5.745 25.184", "Si 3.849 5.803 25.184", "Si -0.001 1.954 25.185", "Ga -0.001 0.000 26.506", "Ga 3.849 3.849 26.506", "Si 3.849 -0.001 26.549", "Si 0.000 3.850 26.549", "P 1.971 0.000 27.891", "P 5.821 3.850 27.890", "P 5.727 0.000 27.891", "P 1.877 3.849 27.891", "Ga 1.924 1.924 29.258", "Ga 5.774 5.775 29.259", "Ga 1.925 5.774 29.259", "Ga 5.774 1.925 29.258", "P 3.849 1.945 30.623", "P 0.000 5.795 30.623", "P 3.850 5.754 30.623", "P -0.001 1.904 30.623", "Ga 0.000 0.000 32.006", "Ga 3.849 3.850 32.006", "Ga 3.849 0.000 31.971", "Ga 0.000 3.850 31.971", "P 1.932 0.000 33.353", "P 5.782 3.850 33.353", "P 5.767 0.000 33.353", "P 1.917 3.850 33.353", "Ga 1.925 1.925 34.718", "Ga 5.774 5.775 34.718", "Ga 1.925 5.775 34.718", "Ga 5.774 1.925 34.718", "P 3.850 1.927 36.082", "P 0.000 5.777 36.082", "P 3.849 5.773 36.082", "P 0.000 1.923 36.082", "Ga 0.000 0.000 37.448", "Ga 3.849 3.850 37.448", "Ga 3.850 0.000 37.445", "Ga 0.000 3.850 37.445", "P 1.925 0.000 38.811", "P 5.775 3.850 38.811", "P 5.774 0.000 38.811", "P 1.924 3.850 38.811", "Ga 1.924 1.925 40.176", "Ga 5.774 5.775 40.176", "Ga 1.924 5.775 40.176", "Ga 5.774 1.925 40.176", "P 3.849 1.925 41.540", "P 0.000 5.774 41.540", "P 3.849 5.775 41.540", "P 0.000 1.926 41.540", "Ga -0.001 0.000 42.903", "Ga 3.849 3.850 42.903", "Ga 3.849 0.000 42.906", "Ga 0.000 3.850 42.906", "P 1.922 0.000 44.269", "P 5.772 3.850 44.269", "P 5.776 0.000 44.269", "P 1.926 3.850 44.269", "Ga 1.924 1.925 45.634", "Ga 5.774 5.775 45.634", "Ga 1.924 5.775 45.634", "Ga 5.774 1.925 45.634", "P 3.849 1.918 46.998", "P -0.001 5.767 46.998", "P 3.849 5.783 46.998", "P -0.001 1.933 46.998", "Ga 0.000 0.000 48.345", "Ga 3.849 3.850 48.345", "Ga 3.849 0.000 48.380", "Ga -0.001 3.850 48.380", "P 1.904 0.000 49.728", "P 5.753 3.850 49.728", "P 5.794 0.000 49.728", "P 1.945 3.850 49.728", "Ga 1.924 1.925 51.093", "Ga 5.774 5.775 51.093", "Ga 1.924 5.775 51.093", "Ga 5.774 1.925 51.092", "P 3.849 1.878 52.460", "P -0.001 5.728 52.461", "P 3.849 5.822 52.461", "P -0.001 1.972 52.460", "Ga -0.001 0.001 53.845", "Ga 3.849 3.850 53.845", "Si 3.849 0.000 53.802", "Si -0.001 3.850 53.802"], "doped": ["Si 1.984 0.013 0.696", "Si 5.834 3.862 0.696", "Si 5.775 0.013 0.696", "Si 1.925 3.862 0.696", "Si 1.955 1.938 2.052", "Si 5.804 5.787 2.052", "Si 1.955 5.787 2.052", "Si 5.804 1.938 2.052", "Si 3.879 1.959 3.413", "Si 0.030 5.808 3.413", "Si 3.879 5.766 3.413", "Si 0.030 1.917 3.413", "Si 0.030 0.013 4.791", "Si 3.880 3.862 4.791", "Si 3.880 0.013 4.755", "Si 0.030 3.863 4.755", "Si 1.963 0.013 6.134", "Si 5.812 3.863 6.134", "Si 5.796 0.013 6.134", "Si 1.947 3.863 6.134", "Si 1.955 1.938 7.495", "Si 5.804 5.788 7.494", "Si 1.955 5.788 7.495", "Si 5.804 1.938 7.495", "Si 3.880 1.941 8.856", "Si 0.030 5.791 8.855", "Si 3.880 5.785 8.855", "Si 0.030 1.935 8.856", "Si 0.030 0.013 10.218", "Si 3.880 3.863 10.219", "Si 3.880 0.013 10.214", "Si 0.030 3.863 10.214", "Si 1.955 0.013 11.577", "Si 5.806 3.864 11.577", "Si 5.804 0.013 11.577", "Si 1.954 3.864 11.577", "Si 1.955 1.939 12.937", "Si 5.805 5.788 12.939", "Si 1.955 5.788 12.938", "Si 5.805 1.939 12.938", "Si 3.880 1.938 14.297", "Si 0.030 5.788 14.300", "Si 3.880 5.789 14.299", "Si 0.030 1.940 14.299", "Si 0.030 0.014 15.658", "Si 3.880 3.863 15.657", "Si 3.880 0.015 15.661", "Si 0.030 3.863 15.663", "Si 1.953 0.015 17.020", "Si 5.801 3.863 17.021", "Si 5.807 0.015 17.020", "Si 1.959 3.863 17.021", "Si 1.956 1.939 18.384", "Si 5.803 5.790 18.379", "Si 1.958 5.789 18.380", "Si 5.805 1.939 18.383", "Si 3.880 1.931 19.746", "Si 0.030 5.783 19.734", "Si 3.881 5.797 19.744", "Si 0.030 1.947 19.744", "Si 0.030 0.010 21.083", "Si 3.881 3.865 21.089", "Si 3.881 0.014 21.125", "Si 0.030 3.871 21.115", "Si 1.931 0.011 22.464", "Si 5.789 3.868 22.463", "Si 5.829 0.011 22.465", "Si 1.972 3.868 22.462", "Si 1.935 1.941 23.813", "Si 5.807 5.788 23.833", "Si 1.955 5.788 23.831", "Si 5.826 1.941 23.815", "Ge 3.880 1.922 25.195", "Si 0.032 5.760 25.190", "Si 3.881 5.821 25.188", "Si 0.032 1.969 25.188", "Ga 0.032 0.014 26.513", "Ga 3.881 3.894 26.539", "Si 3.881 -0.002 26.571", "Si 0.032 3.865 26.556", "P 2.001 0.007 27.905", "P 5.859 3.864 27.907", "P 5.762 0.007 27.904", "P 1.904 3.864 27.908", "Ga 1.956 1.935 29.270", "Ga 5.812 5.787 29.277", "Ga 1.951 5.787 29.278", "Ga 5.806 1.935 29.269", "P 3.882 1.957 30.633", "P 0.032 5.807 30.645", "P 3.882 5.766 30.635", "P 0.032 1.915 30.635", "Ga 0.032 0.014 32.022", "Ga 3.882 3.861 32.017", "Ga 3.882 0.012 31.982", "Ga 0.032 3.859 31.985", "P 1.965 0.012 33.365", "P 5.813 3.860 33.365", "P 5.798 0.012 33.365", "P 1.950 3.860 33.365", "Ga 1.958 1.936 34.730", "Ga 5.806 5.786 34.728", "Ga 1.957 5.786 34.728", "Ga 5.805 1.936 34.730", "P 3.881 1.938 36.094", "P 0.032 5.788 36.091", "P 3.881 5.784 36.092", "P 0.032 1.934 36.092", "Ga 0.031 0.011 37.457", "Ga 3.881 3.862 37.458", "Ga 3.881 0.011 37.455", "Ga 0.031 3.861 37.454", "P 1.956 0.011 38.819", "P 5.806 3.862 38.820", "P 5.805 0.011 38.819", "P 1.955 3.862 38.820", "Ga 1.955 1.937 40.183", "Ga 5.805 5.786 40.183", "Ga 1.955 5.786 40.183", "Ga 5.805 1.937 40.183", "P 3.880 1.936 41.546", "P 0.030 5.786 41.547", "P 3.880 5.787 41.547", "P 0.030 1.937 41.547", "Ga 0.030 0.012 42.909", "Ga 3.880 3.862 42.909", "Ga 3.880 0.012 42.912", "Ga 0.030 3.862 42.912", "P 1.953 0.012 44.274", "P 5.803 3.862 44.274", "P 5.807 0.012 44.274", "P 1.957 3.862 44.274", "Ga 1.955 1.937 45.638", "Ga 5.804 5.787 45.638", "Ga 1.955 5.787 45.638", "Ga 5.804 1.937 45.638", "P 3.880 1.929 47.001", "P 0.030 5.779 47.001", "P 3.880 5.794 47.001", "P 0.030 1.945 47.001", "Ga 0.030 0.012 48.347", "Ga 3.879 3.862 48.347", "Ga 3.879 0.012 48.383", "Ga 0.030 3.862 48.383", "P 1.934 0.012 49.729", "P 5.784 3.862 49.729", "P 5.825 0.012 49.729", "P 1.975 3.862 49.729", "Ga 1.954 1.937 51.093", "Ga 5.804 5.787 51.093", "Ga 1.954 5.787 51.093", "Ga 5.804 1.937 51.093", "P 3.879 1.890 52.460", "P 0.030 5.740 52.460", "P 3.879 5.834 52.460", "P 0.030 1.984 52.460", "Ga 0.030 0.012 53.844", "Ga 3.879 3.862 53.844", "Si 3.879 0.012 53.801", "Si 0.030 3.862 53.801"]}, "run_times": ["r²SCAN relaxation in our DFT code, 9 runs (160 to 320 atoms): 74 to 596 s each on 16 vCPUs (AMD EPYC).", "search of the dopant's sites with the learned potential PET-MAD (160 atoms): 219 s on 16 vCPUs (Intel Xeon).", "r²SCAN single point in our DFT code, 15 runs (160 to 320 atoms): 28 to 286 s each on 16 vCPUs (AMD EPYC).", "run in our DFT code that needed a larger machine (160 atoms): 222 s on 16 vCPUs (AMD EPYC).", "HSE06 single point in our DFT code (160 atoms): 172 s on 60 vCPUs (Intel Xeon).", "HSE06 single point in our DFT code, 3 runs (160 atoms): 166 to 203 s each on 32 vCPUs (AMD EPYC).", "HSE06 single point in our DFT code, 4 runs (160 atoms): 100 to 202 s each on 16 vCPUs (AMD EPYC).", "r²SCAN single point in our DFT code, 2 runs (320 atoms): 185 to 211 s each on 32 vCPUs (AMD EPYC).", "r²SCAN band edges of a bulk crystal in our DFT code, 4 runs (2 atoms): 4 to 9 s each on 16 vCPUs (AMD EPYC).", "HSE06 band edges of a bulk crystal in our DFT code, 2 runs (2 atoms): 6 to 13 s each on 16 vCPUs (AMD EPYC)."]}